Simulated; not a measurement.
{"formula": "Ca3ZnMnO6", "space_group": "R-3c", "property": "lattice thermal conductivity", "of": {"temperature_K": 300}, "method": {"name": "the phonons' Boltzmann equation with three-phonon, four-phonon and isotope scattering but none by spins, and wave-like tunnelling between branches, on forces from r²SCAN+U", "program": "The DFT code, phono3py 4.13 and FourPhonon 1.3, with our own scripts for the force constants", "known_error": "In our test of r²SCAN near 300 K on 44 crystals that are bonded in three dimensions, it lay typically 13% above single crystals' measured values and 50% above polycrystals', and one in ten was off by a factor of 2. None of those was a metal or a magnet, or held hydrogen."}, "notes": ["The crystal is taken as perfectly ordered, and any mixing of its elements on one kind of site, as in a solid solution, would usually lower the conductivity, and greatly if their masses differ widely.", "The conductivity is a mean over directions, for the perfect lattice as it is at 0 K, whether or not that survives to this temperature.", "The force constants were fitted to the forces in 64 randomly displaced supercells, with Born charges found by perturbation theory with PBEsol+U, on the crystal as relaxed in that, with a U of 3.9 eV on Mn.", "The forces are those of the antiferromagnetic state that was calculated, at 0 K. Heat that the spins carry is left out, and so is their scattering of phonons. That scattering would lower the lattice's part, above all where the spins are disordered. In our test at 300 K, MnF₂, MnO and MnTe, and NiO and Fe₂O₃ with a U, came out at 0.7 to 1.4 times their measured conductivities, but Cr₂O₃ at 3.4 times.", "The strongest bonds set the cubic forces' share, which says little of a loosely held atom.", "The carriers' medians are weighted by the heat that each mode carries, and that of the free path needn't be the product of the other two. These medians follow whichever modes still carry the heat, so more scattering can raise them.", "Branches are counted from the lowest at each wavevector.", "The phonons' mesh has 375 wavevectors, and a listed mode's share of the heat is that of all its equivalent wavevectors together. The modes nearest Γ also stand for the longer waves that the mesh misses, so their shares, and those of the lowest frequencies, depend on the mesh.", "Tunnelling between branches is in the conductivity, and is left out of the shares of the heat and of the medians.", "The grains' walls are taken to scatter every phonon. The values by axis within one grain have the bulk crystal's tunnelling.", "The heat capacity and the diffusivity too are the vibrations' alone.", "Wavevectors q are in the reciprocal axes of the conventional cell.", "The remaining notes are on the crystal's structure and ground state.", "In our tests on oxides, the gap in r²SCAN with a U missed measured ones by 0.5 eV on average, and was about as often too wide as too narrow.", "r²SCAN+U can choose the wrong magnetic order, or give one to a crystal that really has none."], "structure": {"cell": {"a": 9.116, "c": 10.589}, "sites": [["Ca", "18e", 0.3623, 0, 0.25], ["Zn", "6a", 0, 0, 0.25], ["Mn", "6b", 0, 0, 0], ["O", "36f", 0.0248, 0.1787, 0.3924]], "relaxed_in": "r²SCAN+U (U = 1.7 eV on Mn)", "starting_structure": "a calculated one from the Materials Project"}, "values": {"conductivity_W_per_m_K": 3.7, "conductivity_by_axis_W_per_m_K": {"a": 2.9, "b": 2.9, "c": 5.2}, "isotopically_pure_conductivity_W_per_m_K": 3.7, "conductivity_in_100_nm_grains_W_per_m_K": 3.1, "conductivity_by_axis_within_one_100_nm_grain_W_per_m_K": {"a": 2.4, "b": 2.4, "c": 4.4}, "frequency_below_which_heat_is_carried_in_100_nm_grains_cm-1": {"50%": 95, "90%": 321}, "percent_of_heat_by_the_lowest_three_branches_in_100_nm_grains": 58, "lattice_thermal_diffusivity_mm2_per_s": 1.3, "isochoric_heat_capacity_MJ_per_m3_K": 2.87, "heat_carriers": {"median_free_path_nm": 14, "median_speed_km_per_s": 3.7, "median_lifetime_ps": 3.8, "percent_of_heat_capacity_that_carries_half_the_heat": 0.78}, "frequency_below_which_heat_is_carried_cm-1": {"50%": 74, "90%": 285}, "percent_of_heat_by_frequency_cm-1": {"0 to 50": 22, "50 to 100": 39, "100 to 150": 12, "150 to 200": 8, "200 to 250": 7, "250 to 300": 3, "300 to 350": 3, "350 to 400": 1, "400 to 450": 1, "over 450": 5}, "percent_of_heat_by_branch": {"1": 19, "2": 26, "3": 20, "4": 2, "5": 2, "6": 1, "7 to 66": 30}, "modes_that_carry_the_most_heat": [{"branch": 3, "at": "q = (1/5, 0, 0)", "equivalent_wavevectors": 6, "frequency_cm-1": 59, "speed_km_per_s": 6.6, "lifetime_ps": 8.5, "percent_of_heat": 6.5}, {"branch": 3, "at": "q = (0, 0, 1/5)", "equivalent_wavevectors": 2, "frequency_cm-1": 53, "speed_km_per_s": 8.3, "lifetime_ps": 13, "percent_of_heat": 3.9}, {"branch": 2, "at": "q = (1/5, 0, 1/5)", "equivalent_wavevectors": 6, "frequency_cm-1": 49, "speed_km_per_s": 4.6, "lifetime_ps": 13, "percent_of_heat": 3.7}, {"branch": 3, "at": "q = (0, 1/5, 1/5)", "equivalent_wavevectors": 6, "frequency_cm-1": 73, "speed_km_per_s": 6.7, "lifetime_ps": 5.7, "percent_of_heat": 3.5}, {"branch": 2, "at": "q = (1/5, 0, 0)", "equivalent_wavevectors": 6, "frequency_cm-1": 33, "speed_km_per_s": 3.9, "lifetime_ps": 13, "percent_of_heat": 3.5}, {"branch": 1, "at": "q = (1/5, 0, 0)", "equivalent_wavevectors": 6, "frequency_cm-1": 32, "speed_km_per_s": 3.7, "lifetime_ps": 14, "percent_of_heat": 3.4}, {"branch": 2, "at": "q = (0, 1/5, 1/5)", "equivalent_wavevectors": 6, "frequency_cm-1": 49, "speed_km_per_s": 4.5, "lifetime_ps": 11, "percent_of_heat": 3.1}, {"branch": 3, "at": "q = (1/5, 0, 1/5)", "equivalent_wavevectors": 6, "frequency_cm-1": 74, "speed_km_per_s": 6.6, "lifetime_ps": 4.5, "percent_of_heat": 2.7}], "heat_capacity_weighted_anharmonic_linewidth_percent_of_frequency": 3.2, "cubic_forces_at_classical_thermal_displacements_percent_of_harmonic": 14, "four_phonon_percent_of_heat_carrying_phonons_scattering": 9, "tunnelling_percent_of_conductivity": 20}, "ground_state": {"method": "r²SCAN+U", "program": "dft", "energy_above_hull_meV_per_atom": 0, "magnetic_order": "antiferromagnetic"}, "notes_on_the_results": {"notes": ["The conductivity would be 8% higher without four-phonon scattering, and 1% higher in the relaxation-time approximation.", "Our own correction for the longest sound waves, which phono3py's mesh samples poorly, gives 12% of the conductivity.", "Tunnelling isn't calculated again for the mean values without four-phonon scattering, with one isotope of each element and in grains, but is held at 0.74 W/(m K).", "By the fitted force constants, the lowest optical mode at Γ is 116 cm⁻¹, moving the atoms mostly perpendicular to c, with 84% of its kinetic energy on Zn and 10% on Ca; and the lowest mode of the waves that double the cell, at q = (1/2, 0, 1/2), is 93 cm⁻¹, moving the atoms mostly perpendicular to c, with 49% of its kinetic energy on Zn, 25% on Ca and 19% on O.", "A separate calculation of its harmonic spectrum, by frozen waves, found no imaginary mode at its own wavevectors."]}, "run_times": {"this_property": ["Drawing of randomly displaced supercells: 2 s on 4 vCPUs (Intel Xeon).", "r²SCAN+U single point, 68 runs (spin-polarised): from 15 s (66 atoms, 4 k-points) to 74 s (110 atoms, 2×2×2 k-mesh) on 16 vCPUs (AMD EPYC), summing to 37 min.", "PBEsol+U single point (22 atoms, 54 k-points, spin-polarised): 13 s on 4 vCPUs (AMD EPYC).", "PBEsol+U single point (22 atoms, 160 k-points, spin-polarised): 16 s on 16 vCPUs (AMD EPYC).", "PBEsol+U relaxation (22 atoms, 54 k-points, spin-polarised, 6 steps): 15 s on 16 vCPUs (AMD EPYC).", "PBEsol+U single point with band energies, 3 runs (22 atoms, 160 k-points, spin-polarised): from 13 s (bands at 19 k-points) to 18 s (bands at 47 k-points) on 16 vCPUs (AMD EPYC), summing to 48 s.", "PBEsol+U DFPT permittivity and Born charges with their ground state (22 atoms, 54 k-points, 96-point k-mesh for the field's response in a reduced basis, spin-polarised): 3.0 min on 16 vCPUs (AMD EPYC).", "phono3py and FourPhonon, phonon Boltzmann transport with three-phonon scattering and randomly sampled four-phonon processes, after a fit of force constants to given forces (22 atoms, 375 three-phonon q-points): 4.0 min on 16 vCPUs (AMD EPYC).", "Together these used 12 vCPU-hours."]}}